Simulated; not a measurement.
{"formula": "Ca11GaSb9", "space_group": "Iba2", "property": "relaxed structure and formation energy", "method": {"name": "r²SCAN+rVV10", "program": "dft"}, "notes": ["A learned potential took the relaxation's first steps, and DFT finished it. No distortion of lower symmetry was looked for, except any that an order of spins or orbitals brings, so the crystal may be unstable against one.", "The values with spin–orbit coupling rest on a further run, with no atom moved. All the others leave it out.", "The hull is built from a list of measured and predicted phases of these elements, in the same method. Most of those were relaxed by a learned potential and then loosely by DFT, which in a few left the potential's cell as it was.", "A label such as Ca1 counts that element's sites, in the structure's order.", "The formation energy is relative to fcc Ca, α-Ga and rhombohedral Sb.", "Our list of phases has no other structure of this formula, so none was compared.", "The relaxed crystal is itself among the listed phases, one from the Materials Project.", "Without spin–orbit coupling, a narrow gap in r²SCAN+rVV10 of a compound of Sb, Te, Hg or Tl can be too wide as well as too narrow.", "With spin–orbit coupling a gap in r²SCAN+rVV10 is usually too narrow, so it needn't be nearer the real one than the gap without."], "caution": "Some of these results are doubtful; see the notes after them.", "values": {"formation_energy_eV_per_atom": -1.168, "energy_above_hull_meV_per_atom": 0, "cohesive_energy_eV_per_atom": 3.67, "band_gap_eV": 1.14, "gap_is_direct": false, "least_direct_gap_eV": 1.16, "density_g_per_cm3": 4.37, "volume_Å3_per_atom": 29.09, "magnetic_order": "none", "formation_energy_with_spin_orbit_eV_per_atom": -1.167, "band_gap_with_spin_orbit_eV": 1.04, "least_direct_gap_with_spin_orbit_eV": 1.14, "dimensions_of_bonding": 3, "is_polar": true, "nearest_neighbours_Å": {"Ga–Sb": 2.76, "Sb–Sb": 2.85, "Ca–Sb": 3.03}, "neighbours": {"Ca1": "6 Sb (2 at 3.05, 2 at 3.27 and 2 at 3.62 Å), 4 Ca (2 at 3.55 and 2 at 3.89 Å) and 1 Ga at 3.60 Å", "Ca2": "6 Sb at 3.03 to 3.37 Å and 4 Ca (1 at 3.55, 1 at 3.59 and 2 at 3.71 Å)", "Ca3": "6 Sb at 3.06 to 3.38 Å, 4 Ca at 3.59 to 3.88 Å and 1 Ga at 3.67 Å", "Ca4": "7 Sb at 3.05 to 3.69 Å and 1 Ga at 3.34 Å", "Ca5": "7 Sb (5 at 3.04 to 3.43 and 2 at 3.87 to 3.94 Å), 5 Ca at 3.74 to 4.03 Å and 1 Ga at 3.82 Å", "Ca6": "7 Sb at 3.05 to 3.83 Å and 6 Ca at 3.71 to 4.04 Å", "Ga": "4 Sb (2 at 2.76 and 2 at 2.77 Å) and 5 Ca (2 at 3.34, 1 at 3.60 and 2 at 3.67 Å)", "Sb1": "8 Ca at 3.04 to 3.37 Å", "Sb2": "1 Sb at 2.85 Å and 8 Ca at 3.06 to 3.69 Å [1 more Sb at 3.61 Å]", "Sb3": "1 Ga at 2.76 Å, 8 Ca at 3.13 to 3.63 Å and 1 Sb at 3.61 Å", "Sb4": "1 Ga at 2.77 Å, 8 Ca (6 at 3.16 to 3.35 and 2 at 3.83 to 3.94 Å) and 1 Sb at 3.80 Å", "Sb5": "8 Ca at 3.03 to 3.87 Å and 1 Sb at 3.80 Å"}, "lowest_mixture_of_other_formulas": [{"formula": "Ca4Sb3", "space_group": "Pbam", "share_of_atoms": 0.667, "formation_energy_eV_per_atom": -1.21, "structure_is_by_analogy": true}, {"formula": "Ca3GaSb3", "space_group": "Pnma", "share_of_atoms": 0.333, "formation_energy_eV_per_atom": -0.99, "structure_is_by_analogy": true}], "energy_above_that_mixture_meV_per_atom": -31}, "measured": ["Measured: density 4.355 g/cm³ (orthorhombic, 130 K, from X-ray cell)."], "structure": {"cell": {"a": 11.781, "b": 12.422, "c": 16.697}, "sites": [["Ca", "4a", 0, 0, 0], ["Ca", "8c", 0.0719, 0.2764, 0.0204], ["Ca", "8c", 0.0911, 0.2729, 0.3386], ["Ca", "8c", 0.1587, 0.1725, 0.6801], ["Ca", "8c", 0.1831, 0.4417, 0.8079], ["Ca", "8c", 0.183, 0.4474, 0.5517], ["Ga", "4a", 0, 0, 0.2846], ["Sb", "4b", 0, 0.5, 0.4284], ["Sb", "8c", 0.0356, 0.3905, 0.1822], ["Sb", "8c", 0.1307, 0.114, 0.177], ["Sb", "8c", 0.1445, 0.1367, 0.8674], ["Sb", "8c", 0.1773, 0.1784, 0.4978]], "relaxed_in": "r²SCAN+rVV10", "before_relaxation": {"source": "a calculated one from the Materials Project", "space_group": "Iba2", "cell": {"a": 11.856, "b": 12.528, "c": 16.791}, "sites": [["Ca", "4a", 0, 0, 0], ["Ca", "8c", 0.0729, 0.2766, 0.0199], ["Ca", "8c", 0.0915, 0.2729, 0.338], ["Ca", "8c", 0.1576, 0.1723, 0.6797], ["Ca", "8c", 0.1826, 0.4433, 0.8069], ["Ca", "8c", 0.1829, 0.4473, 0.5512], ["Ga", "4a", 0, 0, 0.2836], ["Sb", "4b", 0, 0.5, 0.4279], ["Sb", "8c", 0.0353, 0.3908, 0.1816], ["Sb", "8c", 0.1309, 0.1137, 0.1768], ["Sb", "8c", 0.1434, 0.136, 0.8666], ["Sb", "8c", 0.1763, 0.179, 0.4977]]}}, "notes_on_the_results": {"notes": ["No moments survive from a start with parallel spins.", "The band gap is indirect, from Γ to a point near k = (0.5, 0.5, 0.22). The least direct gap lies at the zone-boundary point k = (0.5, 0.5, 0). Here k is in the reciprocal axes of the conventional cell.", "Its band edges weren't searched for again with spin–orbit coupling, so its gap with that may be too wide."], "on_the_method": {"known_error": "On compounds with a large volume per atom in our tests, it missed measured formation enthalpies by 0.06 eV per atom and volumes by 1.7% on average. Its competing phases and elements may have used any of our builds. Put on one zero, their energies agreed within 0.13 meV per atom in nine of ten, but about one magnetic run in fifty ended in another state."}}, "run_times": {"relaxation_and_ground_state": ["The learned potential PET-MAD, first guess at the structure, which DFT may not use (42 atoms): 20 s on 4 vCPUs (AMD EPYC).", "r²SCAN+rVV10 single point, 2 runs (42 atoms): 16 s (2×2×2 k-mesh, spin-polarised) and 51 s (45 k-points) on 16 vCPUs.", "r²SCAN+rVV10 single point (42 atoms, 8 k-points): 53 s on 4 vCPUs (Intel Xeon).", "r²SCAN+rVV10 relaxation (42 atoms, 2×2×2 k-mesh, 6 steps): 28 s on 16 vCPUs (AMD EPYC).", "r²SCAN+rVV10 single point with band energies, 3 runs (42 atoms, 2×2×2 k-mesh): from 61 s (bands at 25 k-points) to 1.7 min (bands at 35 k-points) on 16 vCPUs, summing to 4.1 min.", "r²SCAN+rVV10+SOC single point with band energies (42 atoms, 8 k-points, bands at 11 k-points): 97 s on 16 vCPUs (AMD EPYC).", "Together these used 2.0 vCPU-hours."]}}